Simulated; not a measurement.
{"formula": "Y6RuBi2", "space_group": "P-62m", "property": "magnetic moments under pressure", "method": {"name": "r²SCAN+rVV10, from cells of slightly less and more volume with the shape and atoms relaxed, at 0 K", "program": "dft", "known_error": "In our tests of r²SCAN on three strongly magnetic metals, the net moment's fall with pressure was within 12% of the measured one in two of them, but three times too small in YFe₂, and in 29 crystals whose d ln m/d ln V was 1 or more, another meta-GGA found no magnetic order in half, and typically differed by a factor of two in the rest."}, "notes": ["The values leave out spin–orbit coupling."], "caution": "Some of these results are doubtful; see the notes after them.", "structure": {"cell": {"a": 8.338, "c": 4.179}, "sites": [["Y", "3f", 0.3968, 0, 0], ["Y", "3g", 0.7644, 0, 0.5], ["Ru", "1a", 0, 0, 0], ["Bi", "2d", "1/3", "2/3", 0.5]], "relaxed_in": "r²SCAN+rVV10", "starting_structure": "a calculated one from the Open Quantum Materials Database"}, "values": {"log_moment_slope_with_log_volume": -0.3, "hydrostatic_bulk_modulus_GPa": 63.4}, "ground_state": {"method": "r²SCAN+rVV10", "program": "dft", "energy_above_hull_meV_per_atom": 7, "magnetic_order": "ferromagnetic"}, "notes_on_the_results": {"notes": ["With 2% less and more volume (steps of 0.02 in ln V), and the shape and atoms relaxed, in the same magnetic order, the pressure changes by +1.32 and −1.21 GPa, which is a bulk modulus of 63.4 GPa. Each 1% of volume changes a by 0.31% and c by 0.38%.", "The integral of the spin density's size, which is 0.38 μB per atom, changes by +0.54% when squeezed and by −0.65% when stretched, so d ln m/d ln V is −0.30. The net moment changes by +0.047 and −0.050 μB per formula unit.", "Its elastic constants didn't settle whether the structure is mechanically stable, and these results are for it with its symmetry kept.", "The remaining notes are on the crystal's structure and ground state.", "DFT often gives a metal weak moments that the real one lacks, so this one's may not be real."]}, "run_times": {"this_property": ["r²SCAN+rVV10 relaxation in a fixed cell, 5 runs (9 atoms, 432 k-points, spin-polarised): from 25 s (1 step) to 51 s (3 steps) on 16 vCPUs (AMD EPYC), summing to 3.4 min."]}}